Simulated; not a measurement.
{"material": "amorphous SiO₂/largely crystalline HfO₂ with an oxide layer of 75% Ag and 25% Sr", "family": "dipole layers between amorphous silica and largely crystalline hafnia", "design": {"dopant": "Ag", "codopant": "Sr", "share": 25}, "added_cations_1e14_per_cm2": {"Ag": 5.44, "Sr": 1.81}, "method": "Learned potentials made this structure. NEP89 quenched the two films, and PET-MAD relaxed them, and then, with every mass set to 25 u, melted the middle of the stack at 5000 K, held it at 3200 K for 4.5 ps, cooled it to 1400 K in 9 ps and then to 100 K, and relaxed it. r²SCAN at 500 eV (PAW, Γ point, dipole correction) then relaxed it for up to 12 steps, towards 0.12 eV/Å. Atoms tagged 0 stayed where the potentials put them, and those tagged 2 moved as one body. The undoped stacks' and crystalline oxides' values were calculated beforehand in the DFT code, with the same PAW files. A threshold shift is the vacuum step of a blank, which is the same stack with a layer of HfO₂, less this stack's.", "check_against_measurements": "This method missed its check: for six elements, differences between mean shifts were 0.32 V off, where 0.25 was allowed and predicting no change gives 0.44. That supports a large change's direction, and not its size. The other quantities are unchecked. No measured shift was compared for Ag. Measured with Sr alone, in other stacks: the most negative of five caps of unknown dose (Kirsch et al., Applied Physics Letters, 2008), whose shifts were 0.25 to 0.6 V in size (Sivasubramani et al., VLSI Symposium 2007).", "limits": "There is no silicon channel, gate metal or fixed charge, and the layer was put at the interface by hand. The potentials have no explicit long-range electrostatics. PET-MAD's energies favour large dipoles more than r²SCAN's do, so it probably exaggerates differences between layers. The slab's free faces can set its gap. The melt's height is fixed by an assumed volume for each oxide, which the added thickness mostly repeats.", "note": "This is one small glass. Its step scatters from glass to glass by 0.6 to 1.2 V, depending on the layer, so only the mean of many is a prediction. A state's shares are as the DFT code divides it among the atoms, and another division would give other shares.", "zero_of_the_shifts": "The blank only adds HfO₂ to HfO₂, which should shift nothing, yet its vacuum step lies 0.26 ± 0.05 V from that of the stack with no layer, for an unknown cause. So the zero of these shifts is unsure by about that much, and those from the blank were mostly more negative than the measured ones.", "threshold_shift_of_all_cells_V": {"mean": -1.051, "standard_error": 0.075, "cells": 123, "mean_from_the_stack_with_no_layer": -0.787}, "r2SCAN": {"vacuum_step_hafnia_less_silica_eV": -0.472, "slab_gap_eV": 2.512, "highest_filled_state_shares": {"O": 0.44, "Si": 0.0, "Hf": 0.04, "Ag": 0.52, "Sr": 0.0}, "lowest_empty_state_shares": {"O": 0.44, "Si": 0.04, "Hf": 0.06, "Ag": 0.43, "Sr": 0.03}, "threshold_shift_V": -1.208, "largest_force_left_eV_per_angstrom": 0.104, "dopants": {"Ag": {"effective_coordination_number": 2.43, "oxygen_bond_angstrom": 2.189, "share_of_its_oxygens_on_Si": 0.46, "share_of_its_oxygens_on_Hf": 0.62}, "Sr": {"effective_coordination_number": 5.31, "oxygen_bond_angstrom": 2.531, "share_of_its_oxygens_on_Si": 0.5, "share_of_its_oxygens_on_Hf": 0.5}}, "Si_O_Si_bridges": 43, "oxygens_on_one_Si": 10, "O_O_bonds": 0}, "structure_from_the_learned_potentials": {"cell_angstrom": [10.5, 10.5, 29.0], "elements": "O O Si O O Si O Si Si O O O Si O O O O O O O O O O Si O O O O O Si Si O Si Si O O O O Si O O O O Si Si O Si Si Si O O Si Si O Si O O O Si O O O Si O Si O O Si O O O Si O O Hf O O O Hf O Hf O O O O O O Hf O O Hf O O O O O Hf O Hf O Hf O Hf O Hf Hf O Hf Hf Hf O Hf O O Hf O O Hf O Hf O Hf O O O O O O O O Hf Hf O Hf O O O O Hf O Hf O O O O O O Ag Ag O Ag O Ag Sr Ag Ag Sr", "tags": "1011100100000111101111000110011001011110001000101000001011010010000110101212212112111221121111211222112222122221212121221122122111121112222112121111111111111", "positions_angstrom": [[4.653, 8.659, 15.282], [4.267, 9.809, 8.918], [1.931, 1.276, 11.804], [8.437, 5.799, 14.561], [6.155, 10.107, 13.309], [1.011, 0.326, 6.871], [6.202, 9.382, 6.998], [7.418, 0.078, 12.376], [4.406, 6.244, 7.34], [1.91, 1.123, 5.77], [3.037, 5.492, 7.73], [6.726, 3.792, 5.31], [10.164, 8.204, 6.758], [1.254, 6.611, 9.883], [7.114, 1.413, 11.439], [3.817, 9.205, 12.822], [0.627, 2.245, 11.866], [7.624, 4.59, 7.728], [2.453, 8.938, 10.582], [6.903, 7.01, 11.444], [3.175, 1.942, 12.561], [2.467, 0.995, 10.296], [8.337, 10.475, 7.988], [10.288, 6.881, 9.3], [7.386, 8.302, 9.037], [1.914, 4.026, 9.483], [7.94, 9.42, 11.356], [5.408, 3.419, 7.592], [9.9, 5.67, 8.294], [3.878, 2.178, 14.012], [4.736, 9.726, 14.07], [10.489, 1.35, 7.576], [3.357, 1.663, 6.296], [10.286, 3.583, 12.087], [8.288, 2.269, 6.657], [8.776, 3.464, 11.534], [0.532, 4.879, 11.477], [10.212, 4.124, 13.624], [7.748, 8.004, 10.581], [9.252, 4.658, 5.806], [2.946, 2.609, 7.577], [0.332, 9.541, 6.145], [4.159, 0.675, 14.688], [2.288, 4.052, 7.906], [7.985, 3.82, 6.338], [8.599, 2.178, 9.292], [7.732, 2.648, 10.579], [4.647, 9.438, 7.377], [2.75, 10.115, 9.478], [0.233, 6.815, 6.123], [1.908, 10.267, 8.095], [6.268, 4.406, 8.581], [8.918, 1.454, 7.895], [4.84, 5.424, 5.974], [9.095, 4.366, 14.818], [10.433, 8.205, 8.372], [1.48, 10.375, 12.495], [6.578, 3.697, 10.021], [7.622, 9.087, 7.652], [9.27, 7.256, 10.513], [4.16, 0.255, 6.524], [5.475, 5.844, 8.548], [2.311, 8.974, 12.239], [4.175, 7.852, 7.13], [10.364, 5.351, 6.762], [8.543, 8.26, 6.599], [1.026, 4.237, 6.905], [1.838, 5.256, 10.543], [3.158, 5.563, 11.344], [4.233, 2.712, 5.38], [8.667, 0.342, 13.358], [5.255, 3.833, 5.995], [8.176, 3.038, 14.811], [6.72, 0.831, 23.629], [6.663, 2.472, 19.509], [6.723, 4.33, 23.639], [1.469, 0.829, 23.63], [0.451, 2.498, 17.972], [2.764, 9.571, 23.261], [0.107, 9.808, 18.028], [6.877, 6.393, 19.583], [9.49, 2.578, 21.87], [0.307, 0.91, 20.055], [10.005, 4.324, 16.162], [3.816, 5.789, 16.361], [9.162, 7.83, 23.682], [6.768, 6.077, 21.678], [1.464, 3.343, 16.267], [2.76, 0.813, 19.345], [6.765, 9.58, 21.672], [1.79, 5.943, 19.574], [2.93, 3.003, 17.601], [3.498, 6.511, 18.805], [5.828, 6.248, 17.836], [6.769, 2.587, 21.676], [8.544, 0.626, 16.629], [9.184, 1.319, 14.991], [1.517, 6.075, 21.678], [2.767, 2.574, 23.264], [6.721, 7.832, 23.631], [6.553, 9.527, 19.529], [7.88, 0.605, 19.43], [8.016, 9.577, 23.256], [4.237, 9.573, 21.87], [0.103, 0.828, 22.156], [8.017, 2.576, 23.26], [5.826, 4.421, 19.921], [8.017, 6.077, 23.263], [2.766, 6.072, 23.265], [0.102, 7.827, 22.157], [3.91, 7.824, 23.688], [4.281, 4.621, 18.14], [3.915, 4.323, 23.69], [5.609, 9.226, 17.807], [5.351, 7.825, 22.16], [3.018, 4.212, 19.784], [4.239, 6.075, 21.877], [9.789, 4.38, 18.287], [1.468, 7.824, 23.633], [0.106, 4.328, 22.16], [0.311, 4.326, 20.052], [1.568, 9.627, 19.351], [9.161, 0.825, 23.681], [9.488, 9.579, 21.864], [8.525, 5.802, 18.526], [3.909, 0.819, 23.683], [1.519, 2.584, 21.676], [2.844, 8.968, 17.899], [7.935, 8.116, 19.465], [8.452, 2.917, 18.652], [4.293, 7.74, 17.25], [5.356, 4.327, 22.164], [0.84, 7.746, 19.93], [1.847, 2.526, 19.536], [2.865, 3.065, 14.897], [4.242, 2.577, 21.876], [1.515, 9.576, 21.674], [9.165, 4.326, 23.684], [5.351, 0.825, 22.158], [5.475, 0.876, 19.994], [9.502, 0.958, 18.381], [1.472, 4.327, 23.638], [0.517, 1.808, 15.377], [9.489, 6.078, 21.874], [5.491, 7.816, 20.121], [5.274, 2.947, 13.8], [1.157, 5.184, 17.789], [2.987, 6.535, 14.449], [4.836, 6.891, 11.234], [5.571, 2.909, 17.863], [4.511, 4.53, 12.618], [1.61, 7.727, 12.959], [6.053, 3.403, 15.803], [4.193, 0.72, 17.417], [7.052, 6.125, 16.123], [9.643, 7.793, 18.017], [9.887, 6.837, 12.867]]}, "structure_after_r2SCAN": {"cell_angstrom": [10.5, 10.5, 29.0], "elements": "O O Si O O Si O Si Si O O O Si O O O O O O O O O O Si O O O O O Si Si O Si Si O O O O Si O O O O Si Si O Si Si Si O O Si Si O Si O O O Si O O O Si O Si O O Si O O O Si O O Hf O O O Hf O Hf O O O O O O Hf O O Hf O O O O O Hf O Hf O Hf O Hf O Hf Hf O Hf Hf Hf O Hf O O Hf O O Hf O Hf O Hf O O O O O O O O Hf Hf O Hf O O O O Hf O Hf O O O O O O Ag Ag O Ag O Ag Sr Ag Ag Sr", "tags": "1011100100000111101111000110011001011110001000101000001011010010000110101212212112111221121111211222112222122221212121221122122111121112222112121111111111111", "positions_angstrom": [[4.753, 8.724, 15.207], [4.267, 9.809, 8.918], [1.947, 1.307, 11.787], [8.487, 5.862, 14.44], [6.255, 10.117, 13.277], [1.011, 0.326, 6.871], [6.202, 9.382, 6.998], [7.499, 0.111, 12.346], [4.406, 6.244, 7.34], [1.91, 1.123, 5.77], [3.037, 5.492, 7.73], [6.726, 3.792, 5.31], [10.164, 8.204, 6.758], [1.272, 6.629, 9.846], [7.112, 1.397, 11.384], [3.892, 9.297, 12.758], [0.636, 2.268, 11.813], [7.624, 4.59, 7.728], [2.457, 8.951, 10.578], [6.87, 7.063, 11.427], [3.188, 1.99, 12.525], [2.475, 1.006, 10.278], [8.337, 10.475, 7.988], [10.288, 6.881, 9.3], [7.386, 8.302, 9.037], [1.94, 4.03, 9.481], [8.032, 9.427, 11.353], [5.408, 3.419, 7.592], [9.9, 5.67, 8.294], [3.974, 2.229, 13.931], [4.822, 9.793, 14.01], [10.489, 1.35, 7.576], [3.357, 1.663, 6.296], [10.29, 3.606, 12.039], [8.288, 2.269, 6.657], [8.769, 3.46, 11.528], [0.492, 4.905, 11.391], [10.261, 4.166, 13.562], [7.764, 8.023, 10.581], [9.252, 4.658, 5.806], [2.946, 2.609, 7.577], [0.332, 9.541, 6.145], [4.252, 0.738, 14.62], [2.288, 4.052, 7.906], [7.985, 3.82, 6.338], [8.599, 2.178, 9.292], [7.73, 2.652, 10.571], [4.647, 9.438, 7.377], [2.752, 10.123, 9.477], [0.233, 6.815, 6.123], [1.908, 10.267, 8.095], [6.268, 4.406, 8.581], [8.918, 1.454, 7.895], [4.84, 5.424, 5.974], [9.181, 4.46, 14.773], [10.433, 8.205, 8.372], [1.516, 10.406, 12.495], [6.578, 3.701, 10.014], [7.622, 9.087, 7.652], [9.266, 7.238, 10.509], [4.16, 0.255, 6.524], [5.475, 5.844, 8.548], [2.376, 9.025, 12.234], [4.175, 7.852, 7.13], [10.364, 5.351, 6.762], [8.543, 8.26, 6.599], [1.026, 4.237, 6.905], [1.839, 5.275, 10.523], [3.131, 5.583, 11.357], [4.233, 2.712, 5.38], [8.749, 0.455, 13.292], [5.255, 3.833, 5.995], [8.273, 3.132, 14.859], [6.922, 1.082, 23.518], [6.865, 2.71, 19.407], [6.925, 4.582, 23.528], [1.67, 1.08, 23.519], [0.627, 2.739, 17.883], [2.966, 9.822, 23.15], [0.329, 10.059, 17.912], [7.078, 6.639, 19.486], [9.692, 2.83, 21.759], [0.488, 1.154, 19.944], [10.151, 4.553, 16.066], [4.029, 5.961, 16.285], [9.363, 8.082, 23.571], [6.97, 6.328, 21.566], [1.629, 3.557, 16.205], [2.945, 1.063, 19.286], [6.967, 9.832, 21.561], [1.949, 6.183, 19.46], [3.098, 3.225, 17.533], [3.66, 6.734, 18.706], [6.002, 6.469, 17.759], [6.971, 2.838, 21.564], [8.717, 0.75, 16.556], [9.331, 1.436, 14.919], [1.718, 6.326, 21.566], [2.969, 2.826, 23.152], [6.922, 8.083, 23.52], [6.772, 9.77, 19.416], [8.092, 0.852, 19.345], [8.218, 9.828, 23.145], [4.438, 9.824, 21.759], [0.304, 1.08, 22.045], [8.219, 2.828, 23.149], [6.015, 4.66, 19.821], [8.219, 6.329, 23.152], [2.967, 6.324, 23.154], [0.304, 8.079, 22.046], [4.112, 8.076, 23.577], [4.458, 4.843, 18.08], [4.117, 4.574, 23.578], [5.825, 9.46, 17.68], [5.553, 8.076, 22.049], [3.189, 4.464, 19.707], [4.441, 6.326, 21.766], [9.952, 4.616, 18.174], [1.67, 8.076, 23.522], [0.307, 4.579, 22.049], [0.48, 4.583, 19.934], [1.754, 9.87, 19.267], [9.363, 1.076, 23.57], [9.69, 9.83, 21.753], [8.692, 6.037, 18.401], [4.111, 1.071, 23.572], [1.721, 2.836, 21.565], [3.066, 9.22, 17.852], [8.143, 8.354, 19.361], [8.631, 3.146, 18.508], [4.499, 7.969, 17.21], [5.558, 4.578, 22.053], [1.016, 7.99, 19.819], [2.029, 2.77, 19.446], [3.037, 3.162, 14.85], [4.443, 2.828, 21.765], [1.717, 9.827, 21.563], [9.366, 4.577, 23.572], [5.552, 1.076, 22.047], [5.675, 1.115, 19.864], [9.7, 1.194, 18.277], [1.674, 4.579, 23.527], [0.624, 2.024, 15.327], [9.691, 6.329, 21.762], [5.687, 8.067, 19.994], [5.384, 2.954, 13.649], [1.347, 5.393, 17.658], [3.076, 6.639, 14.465], [4.817, 6.906, 11.223], [5.759, 3.147, 17.764], [4.546, 4.6, 12.609], [1.721, 7.767, 12.975], [6.051, 3.544, 15.653], [4.381, 0.96, 17.381], [7.126, 6.257, 15.994], [9.845, 8.036, 17.847], [9.983, 6.928, 12.86]]}, "run_times": ["melt and quench of 2 cells with the learned potential PET-MAD, 64 runs (157 atoms): 2,708 to 5,599 s each on 4 vCPUs (AMD EPYC, Intel Xeon).", "r²SCAN relaxation, 125 runs (157 atoms): 108 to 845 s each on 16 vCPUs (AMD EPYC, Intel Xeon).", "HSE06 single point, 4 runs (157 atoms): 424 to 968 s each on 16 vCPUs (AMD EPYC, Intel Xeon)."]}